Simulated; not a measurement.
{"title": "First ligand exchange, on amorphous SiO₂ with 4.1 OH per nm²: SiH₃Me binds at O–H and loses H as H₂", "sort": "first ligand exchange", "process": "Steps of this sort occur in a precursor's half-cycle of atomic layer deposition. These molecules and this surface are one of many combinations that were calculated for comparison, and need not be a working process.", "equation": "O–H* + SiH₃Me → O–SiH₂Me* + H₂", "notation": "A star marks what is bound to the surface. Me is methyl.", "surface": "amorphous SiO₂ with 4.1 OH per nm²", "molecules": ["SiH₃Me, methylsilane", "H₂, hydrogen"], "series": [{"series": "on several surfaces: SiH₃Me binds at X–H and loses H as H₂", "what_changes": "the surface", "here": "amorphous SiO₂ with 4.1 OH per nm²"}, {"series": "on amorphous SiO₂ with 4.1 OH per nm²: SiMeL₃ binds at O–H and loses L as HL", "what_changes": "the ligand L", "here": "H"}, {"series": "on amorphous SiO₂ with 4.1 OH per nm²: a precursor of Si binds at O–H and loses H as H₂", "what_changes": "the rest of the precursor", "here": "SiH₃Me"}, {"series": "on amorphous SiO₂ with 4.1 OH per nm²: SiH₃Me binds at O–H and loses L as HL", "what_changes": "which ligand L reacts", "here": "H"}, {"series": "on amorphous SiO₂ with 4.1 OH per nm²: SiH₃Me loses one H after another, the first as it arrives from the gas", "what_changes": "the number of ligands already lost", "here": 0}], "method": {"slab": "The slab was cut from a glass that the learned potential PET-MAD-S 1.6 quenched from the melt, and that r²SCAN+rVV10 relaxed to zero stress. Its lower part is held, and the cut bonds there are capped with H or OH. That potential chose which silanols to condense, and annealed the top, and r²SCAN+rVV10 then chose among several forms. This is one patch of 1.5 nm² of one glass, whose sites differ from each other and from other patches'. It has strained small rings, and hollows about 5 Å deep. For this record DFT relaxed all but the 34 held atoms of the slab's 101 (Si₂₉H₁₂O₆₀), in a periodic cell of 12.05 by 12.04 Å at 91° (1.45 nm²) that is 27.5 Å high. Any DFT that went into making the slab beforehand, as for its lattice constants, was done in our DFT code, another plane-wave PAW code.", "dft": "Plane-wave PAW DFT in VASP 6.6.1, with a cutoff of 500 eV, the Γ point alone, Gaussian smearing of 0.01 eV and a dipole correction. Each gas is one molecule in a box, at the same cutoff. The PAW datasets are VASP's C_GW_new, H_GW, O_GW_new and Si, whose projectors are applied in real space on slabs. Structures were converged on r²SCAN+rVV10's own forces, to 0.03 eV/Å unless a doubt says otherwise, by our optimiser, in which a learned potential only chooses the next point. Each energy is then a single point from a fresh start, with its total moment held at a whole number. Where a closed shell on a slab had orbitals that polarise easily, or a narrow gap, a start with opposed moments was tried too, and a triplet if that won, if the gap was narrow or, in r²SCAN+rVV10, if one atom had filled and empty levels close together. A molecule with a small gap was tried at other total moments. Other methods began from r²SCAN+rVV10's moments, and on a slab kept an open shell's total. The lowest state is given, and that search can miss a lower one. The values in HSE06-D3(BJ), rev-vdW-DF2 and RPBE are such single points on r²SCAN+rVV10's structures, and not those methods' own minima or saddles. RPBE has no dispersion term, so can put a state that dispersion binds, as it does a large adsorbed molecule, far too high. Short launches in RPBE start each run, seed its spins, and print the charges of r²SCAN+rVV10's orbitals, which they then hold still. Their energies and forces, of which VASP can warn, aren't used.", "search": "Paths were searched with the potential PET-MAD (PET-MAD-S 1.6, learned from r²SCAN without spin), with D3(BJ) added. From 14 choices of reacting atoms it relaxed 224 poses with the bonds half made, tried to climb from 32 of them to saddles, and drove the bonds from 20 other starts, and found 52 paths, repeats included. The choices were of these sorts: at an OH bonded to one Si, with that group's own hydrogen; at an OH bonded to one Si, whose proton is passed on by an OH bonded to one Si. A second learned potential made 192 further searches for saddles and relaxed 200 poses of the adsorbed gas. 9 of the lowest paths were then tried in DFT. The record gives one that runs downhill from the gas if there is one, and otherwise the lowest, preferring those without side reactions. Each saddle has a negative curvature in DFT, and was followed down on both sides. A lower path, or another reaction altogether, may exist. Any barrier between the gas and the path's start wasn't searched for in DFT.", "clusters": "A value “on a cluster” is the slab's in HSE06-D3(BJ), plus the named method's less HSE06-D3(BJ)'s on CH14O2Si3, which is cut from each structure around the reacting atoms, with H on its 6 cut bonds. A gas is its own cluster. Those runs are PySCF's, all-electron and scalar-relativistic (X2C), with density fitting and no counterpoise correction. The functionals are in x2c-TZVPPall with added diffuse functions, and the VV10 and rVV10 terms are evaluated on densities that were converged without them. CCSD(T) is on restricted Hartree–Fock orbitals in x2c-TZVPPall, with a frozen core, and without the empty natural orbitals that MP2 and HSE06 hardly fill. MP2 adds those orbitals and the step to x2c-QZVPPall with diffuse functions, without extrapolating. Whatever the cluster leaves out, such as most of a molecule's binding by dispersion, stays the hybrid's. As a test of the cut, the change from r²SCAN+rVV10 to HSE06-D3(BJ) in the barrier differs by 0.00 eV between cluster and slab, or 0% of that value. In six other cases, ωB97M-V's values on a cluster lay a mean 0.07 eV (6%) from its values on the whole slab in our DFT code, mostly binding more, and 0.19 eV (25%) for one adsorption.", "zero_point_terms": "They are harmonic, from the vibrations of 14 atoms at and around the reacting bonds, with all the others held. Each is for r²SCAN+rVV10's own states, and needn't suit a method whose value is between others. DFT's are from central differences of 0.03 Å, which soften the turning of an X–H, so that a free H₂'s or HF's reads up to about 200i cm⁻¹. "}, "known_errors": ["This sort of step missed our check against measurements. Against 4 measured apparent activation energies, of silanes with silica's OH and of water with Al–CH₃, with zero-point terms added, r²SCAN+rVV10 was off by 0.27 eV on average (31% of their mean size), and too low in 2. On the same structures the error was 0.26 eV (30%) in HSE06-D3(BJ), 0.28 eV (33%) in rev-vdW-DF2, 0.48 eV (56%) in RPBE. Of 5 differences over 0.3 eV between those cases, r²SCAN+rVV10 had the right sign in 3, and was off by 0.45 eV (55%) on average. One reference was measured in supercritical CO₂, and one is our slope through two measured rates. No barrier of a metal precursor, or on a nitride, was checked. As a rough test of energies, one molecule's ligand exchanges in r²SCAN+rVV10 released this share of a whole cycle's measured heat, which includes the film's condensation: 72% for Al₂O₃. These checks, and any counts of repeated searches, are from calculations in our DFT code, another code. On our DFT code's structures for 81 cases, VASP's barriers and energies differed from that code's by a mean 0.016 eV in r²SCAN+rVV10 (1.4% of their mean size), by 0.009 eV or less in HSE06-D3(BJ) and RPBE (under 1%), and by 0.031 eV in rev-vdW-DF2 (3%). In the 38 quickest of 64 cases that were repeated whole, r²SCAN+rVV10's values differed by a median 0.013 eV (1%). But three of those searches ended with another path or site, and had values up to fourfold, or 1.5 eV, apart.", "In 97 random steps of this kind, searched with one potential, a second search with twice the tries found a path more than 0.1 eV lower, or one with no barrier, in 16, where barriers averaged 0.9 eV. Three slower ones hadn't ended, and neither search can find a mechanism that wasn't among its routes.", "In our DFT code, a finer k-mesh moved barriers and reaction energies by under 0.01 eV on average (under 1%), and by 0.17 eV at most.", "Energies are electronic ones, extrapolated to no smearing, with no zero-point, thermal or entropy terms and no spin–orbit coupling. They hold for this slab and coverage, and the slab's size wasn't varied for this case."], "reacting_bonds": {"site_and_mechanism": "at an OH bonded to one Si, whose proton is passed on by an OH bonded to one Si", "bonds_to_form": ["H99–H104", "Si102–O96", "H97–O98"], "bonds_to_break": ["O98–H99", "Si102–H104", "O96–H97"]}, "outcome": "One saddle was found on the path.", "values": [{"quantity": "barrier", "definition": "The energy of the saddle less that of the adsorbed complex. The path itself starts 0.13 eV above the latter, and no barrier between those two was calculated.", "eV": {"r²SCAN+rVV10": 1.51, "CCSD(T) on a cluster": 1.86, "HSE06-D3(BJ)": 1.65, "rev-vdW-DF2": 1.48, "RPBE": 1.68, "ωB97M-V on a cluster": 1.81}, "agreement": "The slab's 3 methods with dispersion span 0.17 eV, or 11% of r²SCAN+rVV10's value.", "zero_point_term_to_add_eV": {"r²SCAN+rVV10": -0.11}}, {"quantity": "saddle's energy from the gas", "definition": "The energy of the saddle less that of the reactants apart. It's negative where the saddle lies below the gas's level.", "eV": {"r²SCAN+rVV10": 1.02, "CCSD(T) on a cluster": 1.3, "HSE06-D3(BJ)": 1.06, "rev-vdW-DF2": 0.98, "RPBE": 1.81, "ωB97M-V on a cluster": 1.24}, "agreement": "The slab's 3 methods with dispersion agree on the sign, and span 0.08 eV, or 8% of r²SCAN+rVV10's value. RPBE, without dispersion, has the same sign as r²SCAN+rVV10.", "zero_point_term_to_add_eV": {"r²SCAN+rVV10": -0.09}}, {"quantity": "reverse barrier", "definition": "The energy of the saddle less that of the path's end.", "eV": {"r²SCAN+rVV10": 2.15, "CCSD(T) on a cluster": 2.51, "HSE06-D3(BJ)": 2.17, "rev-vdW-DF2": 2.12, "RPBE": 2.3, "ωB97M-V on a cluster": 2.43}, "agreement": "The slab's 3 methods with dispersion span 0.05 eV, or 2% of r²SCAN+rVV10's value.", "zero_point_term_to_add_eV": {"r²SCAN+rVV10": 0.05}}, {"quantity": "largest rise", "definition": "Each method's own largest rise from one state to a later one, between the reactants and the products, among the states that it calculated. In r²SCAN+rVV10 it's from the adsorbed complex to the saddle.", "eV": {"r²SCAN+rVV10": 1.51, "CCSD(T) on a cluster": 1.86, "HSE06-D3(BJ)": 1.65, "rev-vdW-DF2": 1.48, "RPBE": 1.81, "ωB97M-V on a cluster": 1.81}, "agreement": "The slab's 3 methods with dispersion span 0.17 eV, or 11% of r²SCAN+rVV10's value.", "zero_point_term_to_add_eV": {"r²SCAN+rVV10": -0.11}}, {"quantity": "adsorption energy", "definition": "The energy of the adsorbed complex less that of the reactants apart. It's negative where the gas binds, before it reacts. Only places near the reacting sites were searched.", "eV": {"r²SCAN+rVV10": -0.49, "CCSD(T) on a cluster": -0.56, "HSE06-D3(BJ)": -0.59, "rev-vdW-DF2": -0.51, "RPBE": 0.12, "ωB97M-V on a cluster": -0.57}, "agreement": "The slab's 3 methods with dispersion agree on the sign, and span 0.10 eV, or 20% of r²SCAN+rVV10's value. RPBE, without dispersion, has the opposite sign to r²SCAN+rVV10.", "zero_point_term_to_add_eV": {"r²SCAN+rVV10": 0.03}}, {"quantity": "reaction energy", "definition": "The energy of the products apart less that of the reactants apart. It's negative where the step releases energy. The surface after was relaxed from this path's end, and may not be in its lowest form.", "eV": {"r²SCAN+rVV10": -1.09, "CCSD(T) on a cluster": -1.16, "HSE06-D3(BJ)": -1.05, "rev-vdW-DF2": -1.1, "RPBE": -0.52, "ωB97M-V on a cluster": -1.13}, "agreement": "The slab's 3 methods with dispersion agree on the sign, and span 0.05 eV, or 5% of r²SCAN+rVV10's value. RPBE, without dispersion, has the same sign as r²SCAN+rVV10.", "zero_point_term_to_add_eV": {"r²SCAN+rVV10": -0.18}}, {"quantity": "reaction energy to the lowest product found", "definition": "The same equation's energy, to the lowest product of a separate search over sites and conformers, which a learned potential proposed and DFT relaxed. No path to that product was calculated. This case's series take this value. Its route or site, before it relaxed: at an OH bonded to one Si, with that group's own hydrogen. In it O92 is bonded to Si71 and Si102; Si102 is bonded to H105, H104, O92 and C106.", "eV": {"r²SCAN+rVV10": -1.19, "HSE06-D3(BJ)": -1.17, "rev-vdW-DF2": -1.17, "RPBE": -0.69}, "agreement": "The slab's 3 methods with dispersion agree on the sign, and span 0.02 eV, or 2% of r²SCAN+rVV10's value. RPBE, without dispersion, has the same sign as r²SCAN+rVV10."}, {"quantity": "reaction energy before anything leaves", "definition": "The energy of the path's end less that of the reactants apart.", "eV": {"r²SCAN+rVV10": -1.13, "CCSD(T) on a cluster": -1.21, "HSE06-D3(BJ)": -1.12, "rev-vdW-DF2": -1.15, "RPBE": -0.5, "ωB97M-V on a cluster": -1.19}, "agreement": "The slab's 3 methods with dispersion agree on the sign, and span 0.03 eV, or 3% of r²SCAN+rVV10's value. RPBE, without dispersion, has the same sign as r²SCAN+rVV10.", "zero_point_term_to_add_eV": {"r²SCAN+rVV10": -0.14}}, {"quantity": "desorption energy of what leaves", "definition": "The energy of the products apart less that of the path's end. It includes the surface's relaxation afterwards, and no barrier to it was searched for.", "eV": {"r²SCAN+rVV10": 0.04, "CCSD(T) on a cluster": 0.05, "HSE06-D3(BJ)": 0.06, "rev-vdW-DF2": 0.05, "RPBE": -0.02, "ωB97M-V on a cluster": 0.05}, "agreement": "The slab's 3 methods with dispersion agree on the sign, and span 0.02 eV.", "zero_point_term_to_add_eV": {"r²SCAN+rVV10": -0.04}}], "rate_constants": {"about": "log₁₀ of rates in s⁻¹ over one saddle at one site, by harmonic transition-state theory. Each takes its method's energies, and r²SCAN+rVV10's quantum vibrations of the atoms that the zero-point terms cover, with those under 50 cm⁻¹ raised to that. The spread is that of the methods with dispersion. It isn't the whole error, since tunnelling, other paths, anharmonic motion and the other atoms' entropy are left out. None is given where a barrier is too low for the theory, or from a molecule that the method binds by under 3kT. They haven't been checked against measurements, and aren't rates of growth or etching.", "tables": [{"of": "From the gas over the saddle. It's for a free site and an ideal gas at 1 Torr, and holds while adsorbed molecules mostly desorb again. None is given where they would mostly fill the site.", "rates": [{"celsius": 100, "log10_per_second": {"r²SCAN+rVV10": -11.5, "CCSD(T) on a cluster": -15.2, "HSE06-D3(BJ)": -12.0, "rev-vdW-DF2": -10.9, "RPBE": -22.1, "ωB97M-V on a cluster": -14.5}, "spread_in_decades": 4.3}, {"celsius": 200, "log10_per_second": {"r²SCAN+rVV10": -8.8, "CCSD(T) on a cluster": -11.8, "HSE06-D3(BJ)": -9.2, "rev-vdW-DF2": -8.4, "RPBE": -17.2, "ωB97M-V on a cluster": -11.2}, "spread_in_decades": 3.4}, {"celsius": 300, "log10_per_second": {"r²SCAN+rVV10": -7.1, "CCSD(T) on a cluster": -9.5, "HSE06-D3(BJ)": -7.4, "rev-vdW-DF2": -6.7, "RPBE": -14.0, "ωB97M-V on a cluster": -9.0}, "spread_in_decades": 2.8}, {"celsius": 400, "log10_per_second": {"r²SCAN+rVV10": -5.8, "CCSD(T) on a cluster": -7.9, "HSE06-D3(BJ)": -6.1, "rev-vdW-DF2": -5.5, "RPBE": -11.7, "ωB97M-V on a cluster": -7.5}, "spread_in_decades": 2.4}]}, {"of": "From the adsorbed complex over the saddle. The molecule can desorb instead, so this doesn't rank gases by how readily they react.", "rates": [{"celsius": 100, "log10_per_second": {"r²SCAN+rVV10": -7.2, "CCSD(T) on a cluster": -12.0, "HSE06-D3(BJ)": -9.1, "rev-vdW-DF2": -6.9, "RPBE": null, "ωB97M-V on a cluster": -11.2}, "spread_in_decades": 5.1}, {"celsius": 200, "log10_per_second": {"r²SCAN+rVV10": -3.4, "CCSD(T) on a cluster": -7.1, "HSE06-D3(BJ)": -4.9, "rev-vdW-DF2": -3.1, "RPBE": null, "ωB97M-V on a cluster": -6.5}, "spread_in_decades": 4.0}, {"celsius": 300, "log10_per_second": {"r²SCAN+rVV10": -0.8, "CCSD(T) on a cluster": -3.9, "HSE06-D3(BJ)": -2.1, "rev-vdW-DF2": -0.6, "RPBE": null, "ωB97M-V on a cluster": -3.5}, "spread_in_decades": 3.3}, {"celsius": 400, "log10_per_second": {"r²SCAN+rVV10": 0.9, "CCSD(T) on a cluster": -1.7, "HSE06-D3(BJ)": -0.1, "rev-vdW-DF2": 1.1, "RPBE": null, "ωB97M-V on a cluster": -1.3}, "spread_in_decades": 2.8}]}]}, "notes": ["HSE06-D3(BJ)'s exact exchange is on VASP's coarser grid (PRECFOCK = Fast). "], "states": {"about": "All of these are r²SCAN+rVV10's, unless a key names another method. An atom's number is its place in the cell, and a bonded neighbour is any atom within about 1.3 times the sum of the covalent radii, which at a saddle can be a mere contact. Energies count from the surface before the step, with any arriving gas far away. An imaginary wavenumber is from DFT's curvature along a direction that the optimiser's model gave, so its size is roughly a lower limit. Stiff vibrations are the harmonic ones above 1300 cm⁻¹, of the atoms around the reacting bonds alone. A slab's gap and edges are those of the whole thin slab at its k-points, surface states and underside included, so they aren't the material's own. Where a molecule has no bound empty level, its LUMO is a state of its box. The dipole is the whole cell's, and is positive where its positive end is on top. Bader's charges are from VASP's smooth valence density, in basins that critic2 found, and in tests lay up to 0.23 e from those of our DFT code (about 6% of Si's, and 10% of H's). ", "in_order": [{"state": "the surface before the step", "is": "a minimum", "lengths_Å": {"H97–O98": 2.92, "O98–H99": 0.98, "O96–H97": 0.97}, "stiff_vibrations_per_cm": [3447, 3608], "bonded_neighbours_Å": {"O96": "H97 0.97, Si72 1.63", "H97": "O96 0.97", "O98": "H99 0.98, Si74 1.59", "H99": "O98 0.98"}, "bader_charges_e": {"O96": -1.48, "H97": 0.69, "O98": -1.51, "H99": 0.71}, "gap_eV": {"r²SCAN+rVV10": 6.2, "HSE06-D3(BJ)": 7.32}, "band_edges_from_the_vacuum_eV": {"r²SCAN+rVV10": {"highest_filled": -8.14, "lowest_empty": -1.94}, "HSE06-D3(BJ)": {"highest_filled": -9.09, "lowest_empty": -1.78}}, "dipole_e_Å": -0.5}, {"state": "the arriving gas", "is": "a molecule of SiCH₆", "lengths_Å": {"Si102–H104": 1.48}, "stiff_vibrations_per_cm": [1450, 1450, 2213, 2215, 2215, 3028, 3112, 3113], "bonded_neighbours_Å": {"Si102": "H105 1.48, H103 1.48, H104 1.48, C106 1.87", "H104": "Si102 1.48"}, "bader_charges_e": {"Si102": 2.63, "H104": -0.66}, "homo_lumo_gap_eV": {"r²SCAN+rVV10": 8.03, "HSE06-D3(BJ)": 8.33}}, {"state": "the adsorbed complex", "is": "a minimum off the path, the lowest that was found with the gas whole, which may lie at another site", "energy_eV": -0.49, "lengths_Å": {"Si102–H104": 1.48, "H103–H101": 2.03, "Si102–O56": 3.36}, "bonded_neighbours_Å": {"O56": "Si62 1.64, Si41 1.65", "H101": "O100 0.96", "Si102": "H104 1.48, H105 1.48, H103 1.50, C106 1.86", "H103": "Si102 1.50", "H104": "Si102 1.48"}, "bader_charges_e": {"O56": -1.63, "H101": 0.68, "Si102": 2.63, "H103": -0.67, "H104": -0.65, "sum over the atoms from the gas": 0.03}, "gap_eV": {"r²SCAN+rVV10": 6.27, "HSE06-D3(BJ)": 7.16}, "dipole_e_Å": -0.53}, {"state": "the path's start", "is": "a minimum", "energy_eV": -0.36, "lengths_Å": {"H99–H104": 3.53, "Si102–O96": 3.14, "H97–O98": 1.81, "O98–H99": 0.96, "Si102–H104": 1.48, "O96–H97": 0.97}}, {"state": "the saddle", "is": "a saddle", "energy_eV": 1.02, "lengths_Å": {"H99–H104": 1.03, "Si102–O96": 1.84, "H97–O98": 1.44, "O98–H99": 1.18, "Si102–H104": 1.72, "O96–H97": 1.06}, "angles_deg": {"O98–H99–H104": 163, "Si102–H104–H99": 122, "H104–Si102–O96": 81, "H97–O96–Si102": 111, "H99–O98–H97": 77, "O96–H97–O98": 158}, "imaginary_wavenumber_per_cm": 837, "bonded_neighbours_Å": {"O96": "H97 1.06, Si72 1.68, Si102 1.84", "H97": "O96 1.06", "O98": "H99 1.18, Si74 1.61", "H99": "O98 1.18", "Si102": "H105 1.49, H103 1.52, H104 1.72, O96 1.84, C106 1.86", "H104": "Si102 1.72"}, "bader_charges_e": {"O96": -1.57, "H97": 0.69, "O98": -1.44, "H99": 0.48, "Si102": 2.77, "H104": -0.55}, "gap_eV": {"r²SCAN+rVV10": 4.56, "HSE06-D3(BJ)": 5.3}, "dipole_e_Å": -0.52}, {"state": "the path's end", "is": "a minimum", "energy_eV": -1.13, "lengths_Å": {"H99–H104": 0.74, "Si102–O96": 1.67, "H97–O98": 0.97, "O98–H99": 2.86, "Si102–H104": 4.07, "O96–H97": 1.88}, "bonded_neighbours_Å": {"O96": "Si72 1.63, Si102 1.67", "H97": "O98 0.97", "O98": "H97 0.97, Si74 1.60", "H99": "H104 0.74", "Si102": "H105 1.48, H103 1.49, O96 1.67, C106 1.85", "H104": "H99 0.74"}, "bader_charges_e": {"O96": -1.63, "H97": 0.7, "O98": -1.5, "H99": 0.03, "Si102": 2.82, "H104": -0.03}, "gap_eV": {"r²SCAN+rVV10": 6.18, "HSE06-D3(BJ)": 7.08}, "dipole_e_Å": -0.41}, {"state": "the surface after the step", "is": "a minimum", "lengths_Å": {"Si102–O96": 1.67, "H97–O98": 0.97, "O96–H97": 1.88}, "stiff_vibrations_per_cm": [1431, 1432, 2195, 2237, 3025, 3107, 3114, 3587], "bonded_neighbours_Å": {"O96": "Si72 1.63, Si102 1.67", "H97": "O98 0.97", "O98": "H97 0.97, Si74 1.60", "Si102": "H105 1.48, H103 1.49, O96 1.67, C106 1.85"}, "bader_charges_e": {"O96": -1.63, "H97": 0.7, "O98": -1.5, "Si102": 2.82}, "gap_eV": {"r²SCAN+rVV10": 6.19, "HSE06-D3(BJ)": 7.08}, "band_edges_from_the_vacuum_eV": {"r²SCAN+rVV10": {"highest_filled": -7.99, "lowest_empty": -1.79}, "HSE06-D3(BJ)": {"highest_filled": -8.7, "lowest_empty": -1.61}}, "dipole_e_Å": -0.4}, {"state": "the leaving gas", "is": "a molecule of H₂", "lengths_Å": {"H99–H104": 0.74}, "stiff_vibrations_per_cm": [4374], "bonded_neighbours_Å": {"H99": "H104 0.74", "H104": "H99 0.74"}, "bader_charges_e": {"H99": -0.03, "H104": 0.03}, "homo_lumo_gap_eV": {"r²SCAN+rVV10": 10.86, "HSE06-D3(BJ)": 11.46}}]}, "structures": {"about": "Positions in Å of the reacting groups and the atoms that hold them, with the vacuum along +z. The slab is periodic in its plane, so two bonded atoms may be printed a cell apart. The minima and saddles are r²SCAN+rVV10's.", "the path's start": "Si72 8.37 6.46 14.72; Si74 7.39 1.92 14.81; O96 7.32 5.77 15.72; H97 7.32 4.80 15.83; O98 7.33 3.00 16.03; H99 7.32 2.67 16.93; Si102 4.18 5.74 15.80; H103 4.52 7.18 15.68; H104 4.82 5.17 17.01; H105 2.71 5.68 16.07; C106 4.57 4.77 14.26; H107 5.64 4.78 14.07; H108 4.24 3.73 14.35; H109 4.08 5.21 13.39", "the saddle": "Si72 8.37 6.43 14.71; Si74 7.41 1.96 14.84; O96 7.40 5.44 15.65; H97 7.65 4.41 15.78; O98 7.45 3.02 16.05; H99 6.45 3.51 16.43; Si102 5.58 5.69 15.83; H103 5.82 7.04 15.15; H104 5.73 4.20 16.67; H105 5.00 6.18 17.10; C106 4.49 4.89 14.55; H107 5.12 4.49 13.74; H108 3.90 4.06 14.94; H109 3.84 5.64 14.10", "the path's end": "Si72 8.38 6.50 14.68; Si74 7.41 1.95 14.84; O96 7.29 5.73 15.62; H97 7.50 3.89 15.95; O98 7.44 2.93 16.10; H99 4.80 2.51 17.09; Si102 5.65 6.02 15.78; H103 5.43 7.47 15.52; H104 4.07 2.57 17.25; H105 5.32 5.71 17.19; C106 4.68 4.99 14.60; H107 4.93 5.21 13.56; H108 4.83 3.92 14.78; H109 3.61 5.20 14.73"}, "run_times": ["search for the step's paths with the learned potential PET-MAD and D3(BJ) (109 atoms): 3,649 s on 16 vCPUs (AMD EPYC).", "first guesses at the step's saddles with the learned potential PET-MAD and D3(BJ) (109 atoms): 446 s on 16 vCPUs (AMD EPYC).", "searches for saddles and their ends with a learned potential, and not DFT, 3 runs (109 atoms): 54 to 146 s each on one shared H100.", "relaxations with a learned potential, and not DFT, 2 runs (107 to 109 atoms): 34 to 51 s each on one shared H100.", "checks of the proposed structures with the learned potential PET-MAD and D3(BJ), 2 runs (109 atoms): 54 to 280 s each on 8 vCPUs (AMD EPYC).", "search for the lowest product with the learned potential PET-MAD and D3(BJ) (109 atoms): 650 s on 16 vCPUs (AMD EPYC).", "single points of a molecule or a capped cluster in HSE06-D3(BJ), ωB97M-V, r²SCAN+rVV10, in a triple-zeta basis, in PySCF, 7 runs (2 to 20 atoms): 6 to 132 s each on 8 vCPUs (AMD EPYC).", "CCSD(T) of a molecule or a capped cluster in a triple-zeta basis, with MP2 in a quadruple-zeta one, in PySCF, 7 runs (2 to 20 atoms): 3 to 362 s each on 8 vCPUs (AMD EPYC)."]}